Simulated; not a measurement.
{"formula": "Hf3IrN", "space_group": "Cmcm", "property": "plasma frequency and Fermi velocity", "method": {"name": "r²SCAN", "program": "The DFT code and BoltzTraP2 26.3.1", "known_error": "In our tests on 28 metals, its plasma frequencies missed the measured ones by 13% in the median and were mostly too high, most of all in the magnets Fe and FeSn, at 1.7 and 2.6 times the measured."}, "notes": ["BoltzTraP2 interpolated the bands from 238 irreducible k-points. The sums over the Fermi surface are at 300 K, without spin–orbit coupling. The plasma frequency is Drude's, unscreened. All electrons are taken to have one mean free path λ, which isn't calculated. Correlations that make electrons heavier are left out."], "values": {"plasma_frequency_eV": 2.87, "rms_fermi_velocity_1e5_m_per_s": 3.69, "resistivity_times_mean_free_path_1e-16_ohm_m2": 23.3, "lowest_plasma_frequency_eV": 2.21, "highest_plasma_frequency_eV": 3.21, "resistivity_times_mean_free_path_along_best_axis_1e-16_ohm_m2": 18.6, "resistivity_times_mean_free_path_along_worst_axis_1e-16_ohm_m2": 41.8}, "structure": {"cell": {"a": 3.237, "b": 11.522, "c": 8.749}, "sites": [["Hf", "4c", 0, 0.0535, 0.25], ["Hf", "8f", 0, 0.3693, 0.0575], ["Ir", "4c", 0, 0.745, 0.25], ["N", "4a", 0, 0, 0]], "relaxed_in": "r²SCAN", "starting_structure": "a calculated one from the Alexandria database"}, "ground_state": {"method": "r²SCAN", "program": "dft", "energy_above_hull_meV_per_atom": 0, "magnetic_order": "none"}, "notes_on_the_results": {"notes": ["The plasma frequency is 3.21 eV along a, 3.09 along c and 2.21 along b, with a root mean square of 2.87. On their own k-mesh, these sums have 0.38 states per eV and atom at the Fermi level.", "The resistivity times λ is 18.6 × 10⁻¹⁶ Ω m² along a, 19.5 along c and 41.8 along b, with a harmonic mean of 23.3."]}, "run_times": {"this_property": ["r²SCAN single point with band energies, 3 runs (10 atoms, 288 k-points): from 12 s (bands at 88 k-points) to 28 s (bands at 320 k-points) on 16 vCPUs (AMD EPYC), summing to 60 s.", "BoltzTraP2, band interpolation and Boltzmann transport, 2 runs (10 atoms, 7 bands): 7 s (88 irreducible k-points) and 7 s (238 irreducible k-points) on 4 vCPUs (AMD EPYC).", "Together these used 17 vCPU-minutes."]}}